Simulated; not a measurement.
{"series": "Capture at the levels of Tc_Ga in wurtzite GaN", "what_changes": "the charge", "about": "These values are gathered from the members' own records, and the series may have further members that aren't given here. A pair of members is compared in the methods that have both. The methods disagree on it if two put it in opposite orders, each by more than any stated margin, and it's otherwise too close to tell if one is within that margin. Signs are counted likewise. A percentage is null where the mean size is within the margin. Agreement between methods doesn't show that they're right.", "quantities": [{"quantity": "the level above the valence band, in eV", "methods_and_checks": ["DFT, in supercells of 120 to 224 sites, with the screened hybrid HSE06, r²SCAN with 1/ε∞ of exact exchange (DD-r²SCAN), the middle-range hybrid HISS and plain r²SCAN. Each has its own band edges and its own curves, along the line between the two charges' minima. A small v is a vacancy. HSE06's levels passed their lab check, missing 55 measured ones, mostly in Si, Ge and GaN, by 0.13 eV on average (10% of the gap), while HISS's and r²SCAN's failed it. HSE06's differences within a host missed by 0.14 eV, nearly their own mean size, its only three in oxides were about 0.4 eV too shallow, and no gate oxide or silicon nitride was checked."], "members": [{"member": "(+2/+1)", "HSE06": 1.51, "DD-r²SCAN": 1.8, "HISS": 1.68, "r²SCAN": 1.19}, {"member": "(+1/0)", "HSE06": 2.37, "DD-r²SCAN": 2.63, "HISS": 2.59, "r²SCAN": 1.97}], "agreement": {"margin": 0.03, "all methods": {"on_each_member's_sign": {"disagree": 0}, "on_each_pair's_order": {"disagree": 0}}, "DD-r²SCAN against HSE06": {"on_each_member's_sign": {"disagree": 0}, "on_each_pair's_order": {"disagree": 0}, "mean_difference": 0.275, "mean_absolute_difference_as_percent_of_the_mean_size": 14.2, "mean_absolute_difference_in_changes_between_members_as_percent_of_their_mean_size": 3.5}, "HISS against HSE06": {"on_each_member's_sign": {"disagree": 0}, "on_each_pair's_order": {"disagree": 0}, "mean_difference": 0.195, "mean_absolute_difference_as_percent_of_the_mean_size": 10.1, "mean_absolute_difference_in_changes_between_members_as_percent_of_their_mean_size": 5.8}, "r²SCAN against HSE06": {"on_each_member's_sign": {"disagree": 0}, "on_each_pair's_order": {"disagree": 0}, "mean_difference": -0.36, "mean_absolute_difference_as_percent_of_the_mean_size": 18.6, "mean_absolute_difference_in_changes_between_members_as_percent_of_their_mean_size": 9.3}}}, {"quantity": "the mean of the two charges' relaxation energies, in eV", "methods_and_checks": ["DFT, in supercells of 120 to 224 sites, with the screened hybrid HSE06, r²SCAN with 1/ε∞ of exact exchange (DD-r²SCAN), the middle-range hybrid HISS and plain r²SCAN. Each has its own band edges and its own curves, along the line between the two charges' minima. A small v is a vacancy. These missed their lab check: 20 in HSE06, mostly in GaN, were too large by 0.17 eV on average (53% of their mean), as an offset and not a factor, though changes within a host were good to 28%."], "members": [{"member": "(+2/+1)", "DD-r²SCAN": 0.54, "HISS": 0.6, "r²SCAN": 0.47}, {"member": "(+1/0)", "HSE06": 0.5, "DD-r²SCAN": 0.51, "HISS": 0.57, "r²SCAN": 0.44}]}, {"quantity": "the classical barrier to capturing an electron, in eV, where the level is in the gap and the curves give one under 2.5", "methods_and_checks": ["DFT, in supercells of 120 to 224 sites, with the screened hybrid HSE06, r²SCAN with 1/ε∞ of exact exchange (DD-r²SCAN), the middle-range hybrid HISS and plain r²SCAN. Each has its own band edges and its own curves, along the line between the two charges' minima. A small v is a vacancy. These missed their lab check: half of 16 in HSE06 were 0.12 to 2.3 eV where the measured activation energy is under 0.09, so a high one doesn't show that the real capture is slow."], "members": [{"member": "(+2/+1)", "note": "HSE06's, HISS's and r²SCAN's rest on an extended curve."}, {"member": "(+1/0)", "HSE06": 0.07, "r²SCAN": 0.0}]}, {"quantity": "the classical barrier to capturing a hole, in eV, where the level is in the gap and the curves give one under 2.5", "methods_and_checks": ["DFT, in supercells of 120 to 224 sites, with the screened hybrid HSE06, r²SCAN with 1/ε∞ of exact exchange (DD-r²SCAN), the middle-range hybrid HISS and plain r²SCAN. Each has its own band edges and its own curves, along the line between the two charges' minima. A small v is a vacancy. These missed their lab check: half of 16 in HSE06 were 0.12 to 2.3 eV where the measured activation energy is under 0.09, so a high one doesn't show that the real capture is slow."], "members": [{"member": "(+2/+1)"}, {"member": "(+1/0)", "note": "HSE06's, DD-r²SCAN's, HISS's and r²SCAN's rest on an extended curve."}]}]}